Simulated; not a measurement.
{"formula": "Tl2ThF6", "space_group": "P-62m", "property": "spin–orbit splittings at the band edges", "method": {"name": "r²SCAN with spin–orbit coupling", "program": "dft", "known_error": "In our tests on 11 semiconductors with no atom heavier than tellurium, r²SCAN's split-off energies were typically 5% under the measured ones (in Carrier and Wei, arXiv:cond-mat/0403409), while its gaps are usually too narrow, and its spin splittings have had only one test against measurement (Sakano et al., arXiv:1205.3005)."}, "notes": ["The bands, and so the gap, were made self-consistent with spin–orbit coupling, with no atom moved.", "The remaining notes are on the crystal's structure and ground state.", "Without spin–orbit coupling, the gap in r²SCAN of a halide of Tl or Pb is typically about 10% too narrow.", "With spin–orbit coupling a gap in r²SCAN is usually too narrow, so it needn't be nearer the real one than the gap without."], "structure": {"cell": {"a": 6.87, "c": 3.842}, "sites": [["Tl", "2c", "1/3", "2/3", 0], ["Th", "1b", 0, 0, 0.5], ["F", "3f", 0.2197, 0, 0], ["F", "3g", 0.6674, 0, 0.5]], "relaxed_in": "r²SCAN", "starting_structure": "a calculated one from the Alexandria database"}, "values": {"r²SCAN_gap_without_the_coupling_eV": 4.17, "r²SCAN_gap_with_the_coupling_eV": 3.99, "valence_top_at": "A", "conduction_bottom_at": "A", "valence_spin_splitting_meV": 0, "valence_spin_splitting_coefficient_α_eV_Å": "under 0.05", "conduction_spin_splitting_meV": 0, "conduction_spin_splitting_coefficient_α_eV_Å": "under 0.05"}, "ground_state": {"method": "r²SCAN", "program": "dft", "energy_above_hull_meV_per_atom": 0, "magnetic_order": "none"}, "notes_on_the_results": {"notes": ["Without the coupling, neither edge is a threefold level that lies clear of the other bands, so no split-off energy is given.", "Spins at the valence edge: the band's two branches lie within 1 meV of each other. Near A they have no splitting that is linear in k, or one with a coefficient under 0.05 eV Å.", "Spins at the conduction edge: the band's two branches lie within 1 meV of each other. Near A they have no splitting that is linear in k, or one with a coefficient under 0.05 eV Å.", "The remaining notes are on the crystal's structure and ground state.", "An estimate puts this formula's other structure higher. It rests on a stored DFT result in the DFT code's r²SCAN+rVV10, shifted by a fit to the scale of the DFT code's r²SCAN. Only the shift depends on a structure that a learned potential relaxed."]}, "run_times": {"this_property": ["r²SCAN+SOC single point with band energies (9 atoms, 96 k-points, with a search for the band edges over many further k-points): 21 s on 16 vCPUs (Intel Xeon)."]}}